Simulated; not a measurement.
{"series": "Adatoms on W(110) with Ga in a quarter of its top layer", "what_changes": "the adatom", "about": "These values are gathered from the members' own records, and the series may have further members that aren't given here. A pair of members is compared in the methods that have both. The methods disagree on it if two put it in opposite orders, each by more than any stated margin, and it's otherwise too close to tell if one is within that margin. Signs are counted likewise. A percentage is null where the mean size is within the margin. Agreement between methods doesn't show that they're right.", "quantities": [{"quantity": "barrier for hopping, in the easiest direction, in eV", "methods_and_checks": ["Plane-wave PAW in the DFT code. Sites and paths were searched on a learned potential that was corrected to each member's first method, and were converged in every semilocal one, while any hybrid's values are single points. A barrier for hopping is the highest saddle on the lowest route that was found from the adatom's lowest site to a copy of it, less that site's energy. On flat faces, mostly of metals, r²SCAN+rVV10's barriers have a median error of 26% against 87 measurements, which misses our mark of 20%. No strained, capped, alloyed or partly covered metal was among them."], "members": [{"member": "Cu", "r²SCAN+rVV10": 0.524, "PBEsol": 0.564, "RPBE": 0.52}, {"member": "Mo", "r²SCAN+rVV10": 1.457, "PBEsol": 1.453, "RPBE": 1.45}, {"member": "Ru", "r²SCAN+rVV10": 1.193, "PBEsol": 1.216, "RPBE": 1.173}, {"member": "W", "r²SCAN+rVV10": 1.658, "PBEsol": 1.641, "RPBE": 1.648}], "agreement": {"margin": 0.02, "all methods": {"on_each_member's_sign": {"agree": 4, "disagree": 0}, "on_each_pair's_order": {"agree": 6, "disagree": 0}}, "PBEsol against r²SCAN+rVV10": {"on_each_member's_sign": {"agree": 4, "disagree": 0}, "on_each_pair's_order": {"agree": 6, "disagree": 0}, "mean_difference": 0.0105, "mean_absolute_difference_as_percent_of_the_mean_size": 1.7, "mean_absolute_difference_in_changes_between_members_as_percent_of_their_mean_size": 5.4}, "RPBE against r²SCAN+rVV10": {"on_each_member's_sign": {"agree": 4, "disagree": 0}, "on_each_pair's_order": {"agree": 6, "disagree": 0}, "mean_difference": -0.0103, "mean_absolute_difference_as_percent_of_the_mean_size": 0.8, "mean_absolute_difference_in_changes_between_members_as_percent_of_their_mean_size": 1.4}}}, {"quantity": "barrier for exchange with a surface atom, in eV", "methods_and_checks": ["Plane-wave PAW in the DFT code. Sites and paths were searched on a learned potential that was corrected to each member's first method, and were converged in every semilocal one, while any hybrid's values are single points. In an exchange the adatom takes a surface atom's place, and that atom becomes the adatom. On flat faces, mostly of metals, r²SCAN+rVV10's barriers have a median error of 26% against 87 measurements, which misses our mark of 20%. No strained, capped, alloyed or partly covered metal was among them."], "members": [{"member": "Cu", "r²SCAN+rVV10": 0.839, "PBEsol": 0.818, "RPBE": 0.864}, {"member": "Ru", "r²SCAN+rVV10": 0.946, "PBEsol": 0.85, "RPBE": 0.901}], "agreement": {"margin": 0.02, "all methods": {"on_each_member's_sign": {"agree": 2, "disagree": 0}, "on_each_pair's_order": {"agree": 1, "disagree": 0}}, "PBEsol against r²SCAN+rVV10": {"on_each_member's_sign": {"agree": 2, "disagree": 0}, "on_each_pair's_order": {"agree": 1, "disagree": 0}, "mean_difference": -0.0585, "mean_absolute_difference_as_percent_of_the_mean_size": 6.6, "mean_absolute_difference_in_changes_between_members_as_percent_of_their_mean_size": 70.1}, "RPBE against r²SCAN+rVV10": {"on_each_member's_sign": {"agree": 2, "disagree": 0}, "on_each_pair's_order": {"agree": 1, "disagree": 0}, "mean_difference": -0.01, "mean_absolute_difference_as_percent_of_the_mean_size": 3.9, "mean_absolute_difference_in_changes_between_members_as_percent_of_their_mean_size": 65.4}}}, {"quantity": "adsorption energy, in eV", "methods_and_checks": ["Plane-wave PAW in the DFT code. Sites and paths were searched on a learned potential that was corrected to each member's first method, and were converged in every semilocal one, while any hybrid's values are single points. An adsorption energy is from the clean slab and the free atom, and is negative where the atom binds. Against 26 measured adsorption energies of metal atoms, nearly all on metals, r²SCAN+rVV10's median error is 26% (0.53 eV; always guessing the measured median gives 15%), and it binds too strongly in 21. That misses our mark of 10%."], "members": [{"member": "Cu", "r²SCAN+rVV10": -3.747, "PBEsol": -3.769, "RPBE": -2.948}, {"member": "Mo", "r²SCAN+rVV10": -4.715, "PBEsol": -5.789, "RPBE": -4.595}, {"member": "Ru", "r²SCAN+rVV10": -6.067, "PBEsol": -7.062, "RPBE": -5.642}, {"member": "W", "r²SCAN+rVV10": -6.335, "PBEsol": -7.184, "RPBE": -5.944}], "agreement": {"margin": 0.02, "all methods": {"on_each_member's_sign": {"agree": 4, "disagree": 0}, "on_each_pair's_order": {"agree": 6, "disagree": 0}}, "PBEsol against r²SCAN+rVV10": {"on_each_member's_sign": {"agree": 4, "disagree": 0}, "on_each_pair's_order": {"agree": 6, "disagree": 0}, "mean_difference": -0.735, "mean_absolute_difference_as_percent_of_the_mean_size": 14.1, "mean_absolute_difference_in_changes_between_members_as_percent_of_their_mean_size": 36.2}, "RPBE against r²SCAN+rVV10": {"on_each_member's_sign": {"agree": 4, "disagree": 0}, "on_each_pair's_order": {"agree": 6, "disagree": 0}, "mean_difference": 0.434, "mean_absolute_difference_as_percent_of_the_mean_size": 8.3, "mean_absolute_difference_in_changes_between_members_as_percent_of_their_mean_size": 22.7}}}]}